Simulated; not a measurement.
{"formula": "La4Mn2As5", "space_group": "P-3m1", "property": "band gap", "method": {"name": "HSE06, without phonons or spin–orbit coupling", "program": "dft", "known_error": "In our tests HSE06 closed several narrow gaps, of up to 0.3 eV, and an optical one of 0.75 eV. A zero can also be false where the real crystal has a lower symmetry."}, "notes": ["The run keeps the crystal's symmetry, so it could miss a gap that needs orbitals or charges to order.", "The remaining notes are on the crystal's structure and ground state.", "r²SCAN+rVV10 can give a metal moments that are too large, or that the real one lacks, and can choose the wrong order."], "values": {"band_gap_eV": 0.0}, "structure": {"cell": {"a": 4.313, "c": 17.774}, "sites": [["La", "2c", 0, 0, 0.2995], ["La", "2d", "1/3", "2/3", 0.1], ["Mn", "2d", "1/3", "2/3", 0.5484], ["As", "1a", 0, 0, 0], ["As", "2d", "1/3", "2/3", 0.4073], ["As", "2d", "1/3", "2/3", 0.7971]], "relaxed_in": "r²SCAN+rVV10", "starting_structure": "a calculated one from the Open Quantum Materials Database"}, "ground_state": {"method": "r²SCAN+rVV10", "program": "dft", "energy_above_hull_meV_per_atom": 0, "band_gap_eV": 0.0, "magnetic_order": "antiferromagnetic"}, "run_times": {"this_property": ["HSE06 single point with band energies (11 atoms, 98 k-points, bands at 6 k-points, spin-polarised): 4.9 min on 16 vCPUs (Intel Xeon).", "HSE06 single point (11 atoms, 98 k-points, spin-polarised): 56 s on 16 vCPUs (AMD EPYC).", "Together these used 93 vCPU-minutes."]}}